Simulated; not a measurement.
{"formula": "Mn3Fe(PO4)4", "space_group": "Pm", "property": "piezoelectric response", "method": {"name": "r²SCAN+U (U = 1.7 eV on Mn and 2.5 eV on Fe), from the Berry phases and stresses of strained cells, the Born charges and the vibrations at Γ, at 0 K", "program": "dft", "known_error": "In our tests of r²SCAN on three crystals like wurtzite, d₃₃ was 2 to 20% from the measured one, and a soft crystal's coefficients, or those whose electrons' and atoms' parts largely cancel, can be much further off; none of those tests was on a magnet."}, "notes": ["The coefficients are the independent ones of one domain, in Voigt's notation, with x along a and y in the plane of a and b. e is for a held strain, and d for a free crystal. Both change sign in the inverted crystal.", "The remaining notes are on the crystal's structure and ground state.", "In our tests on oxides, the gap in r²SCAN with a U missed measured ones by 0.5 eV on average, and was about as often too wide as too narrow.", "r²SCAN+U can choose the wrong magnetic order, or give one to a crystal that really has none."], "caution": "The crystal's structure or ground state is in some doubt; see the notes after the results.", "values": {"largest_longitudinal_e_C_per_m2": null, "largest_longitudinal_d_pC_per_N": null, "largest_shear_d_pC_per_N": null, "size_of_hydrostatic_d_pC_per_N": null, "largest_longitudinal_g_mV_m_per_N": null, "largest_thickness_coupling_k2_percent": null, "largest_shear_thickness_coupling_k2_percent": null, "largest_clamped_film_e31f_C_per_m2": null, "largest_harvesting_figure_GPa": null, "e_C_per_m2": null, "d_pC_per_N": null}, "structure": {"cell": {"a": 4.802, "b": 5.904, "c": 9.708, "beta": 90.39}, "sites": [["Mn", "1a", 0, 0, 0], ["Mn", "1a", 0.3394, 0, 0.4976], ["Mn", "1b", 0.498, 0.5, 0.9293], ["Fe", "1b", 0.859, 0.5, 0.4364], ["P", "1a", 0.5169, 0, 0.8113], ["P", "1a", 0.8141, 0, 0.3116], ["P", "1b", 0.023, 0.5, 0.1168], ["P", "1b", 0.3145, 0.5, 0.6214], ["O", "1a", 0.1303, 0, 0.3362], ["O", "1a", 0.2027, 0, 0.8361], ["O", "1a", 0.5646, 0, 0.6556], ["O", "1a", 0.7671, 0, 0.1558], ["O", "1b", 0.0745, 0.5, 0.2711], ["O", "1b", 0.2557, 0.5, 0.7755], ["O", "1b", 0.6242, 0.5, 0.5967], ["O", "1b", 0.7079, 0.5, 0.0912], ["O", "2c", 0.1678, 0.2964, 0.0462], ["O", "2c", 0.1628, 0.2987, 0.548], ["O", "2c", 0.6649, 0.2034, 0.8805], ["O", "2c", 0.6707, 0.2046, 0.3821]], "relaxed_in": "r²SCAN+U (U = 1.7 eV on Mn and 2.5 eV on Fe)", "starting_structure": "a calculated one from the Alexandria database"}, "ground_state": {"method": "r²SCAN+U", "program": "dft", "energy_above_hull_meV_per_atom": 14, "magnetic_order": "ferrimagnetic", "kind_of_order_is_decided_in_this_method": false}, "notes_on_the_results": {"notes": ["No reliable coefficients were found. With the atoms free, the lowest eigenvalue of the elastic constants, which counts a shear's constant twice, is −49.9 GPa. That rests on the vibration at 34 cm⁻¹, a small error in which would change it greatly, so the calculation can't tell whether the crystal is mechanically stable. The lowest eigenvalue belongs to the strain ε₄, with x along a and y in the plane of a and b. What the strained cells gave in r²SCAN+U follows. Those numbers are for a cell that is held in this shape, and don't count as results. Elastic constants, with the atoms free and no field: C₁₁ = 115, C₁₂ = 2.0, C₁₃ = 33.6, C₂₂ = 182, C₂₃ = −10.1, C₃₃ = 144, C₄₄ = −24.9, C₅₅ = 53.3, C₆₆ = 21.9, C₁₅ = −1.7, C₂₅ = −4.3, C₃₅ = −1.3 and C₄₆ = −0.6 GPa. Piezoelectric stress coefficients, with x along a and y in the plane of a and b: e₁₁ = 0.19, e₁₂ = 0.36, e₁₃ = 0.29, e₁₅ = 0.16, e₂₄ = −0.17, e₂₆ = 0.09, e₃₁ = 0.11, e₃₂ = 0.03, e₃₃ = 0.06 and e₃₅ = 0.01 C/m².", "The remaining notes are on the crystal's structure and ground state.", "The magnetic order is undecided, since the lowest states are too close to rank with confidence."]}, "run_times": {"this_property": ["r²SCAN+U finite-difference Γ-point phonons with their ground state (24 atoms, 80 k-points, spin-polarised): 32 min on 16 vCPUs (Intel Xeon).", "r²SCAN+U single point with Berry-phase polarisation, 98 runs (24 atoms, spin-polarised): from 26 s to 2.6 min (both of those: 224 k-points) on 16 vCPUs, summing to 2.1 h.", "HSE06 single point (24 atoms, 36 k-points, spin-polarised): 12 min on 16 vCPUs (Intel Xeon).", "HSE06 DFPT permittivity and Born charges with their ground state (24 atoms, 36 k-points, further k-points of its own for the field's response, spin-polarised): 10 min on 32 vCPUs (Intel Xeon).", "Together these used 51 vCPU-hours."]}}